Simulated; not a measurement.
{"formula": "CaCu4P3", "space_group": "P4/mmm", "property": "relaxed structure and formation energy", "method": {"name": "r²SCAN", "program": "dft", "known_error": "On compounds other than oxides and halides in our tests, it missed measured formation enthalpies by 0.06 eV per atom and volumes by 1.6% on average. Its competing phases and elements may have used one too. Put on one zero, their energies agreed within 0.13 meV per atom in nine of ten, but about one magnetic run in fifty ended in another state."}, "notes": ["A learned potential took the relaxation's first steps, and DFT finished it. No distortion of lower symmetry was looked for, except any that an order of spins or orbitals brings, so the crystal may be unstable against one.", "The hull is built from a list of measured and predicted phases of these elements, in the same method. Most of those were relaxed by a learned potential and then loosely by DFT, which in a few left the potential's cell as it was.", "In our tests the cohesive energies of 22 transition metals missed by 0.4 eV per atom on average, and a compound carries its elements' errors in proportion.", "The states at the Fermi level are averaged over about 0.1 eV.", "A label such as P1 counts that element's sites, in the structure's order.", "The formation energy is relative to fcc Ca, fcc Cu and black P (measured enthalpies usually start from red P or else from white P, which lies higher).", "Our list of phases has no other structure of this formula, so none was compared."], "values": {"formation_energy_eV_per_atom": -0.475, "energy_above_hull_meV_per_atom": 0, "cohesive_energy_eV_per_atom": 3.95, "band_gap_eV": 0.0, "states_at_fermi_level_per_eV_per_atom": 0.27, "unenhanced_sommerfeld_coefficient_mJ_per_K2_per_mol_of_atoms": 0.64, "density_g_per_cm3": 5.48, "volume_Å3_per_atom": 14.67, "magnetic_order": "none", "dimensions_of_bonding": 3, "is_polar": false, "nearest_neighbours_Å": {"P–P": 2.24, "Cu–P": 2.36, "Ca–P": 3.03}, "neighbours": {"Ca": "8 P at 3.03 Å [2 more P at 3.71 Å]", "Cu": "4 P (2 at 2.36 and 2 at 2.39 Å) and 5 Cu (1 at 2.64 and 4 at 2.81 Å) [CuP₄ tetrahedron, angles 107 to 115°]", "P1": "8 Cu at 2.39 Å", "P2": "1 P at 2.24 Å, 4 Cu at 2.36 Å and 4 Ca at 3.03 Å"}, "shortest_distances_of_other_pairs_Å": {"Ca–Cu": 3.11, "Ca–Ca": 3.98}, "lowest_mixture_of_other_formulas": [{"formula": "CaCu4P2", "space_group": "P4_2/mnm", "share_of_atoms": 0.7, "formation_energy_eV_per_atom": -0.514, "structure_is_from": "the Materials Project"}, {"formula": "CuP2", "space_group": "P2_1/c", "share_of_atoms": 0.188, "formation_energy_eV_per_atom": -0.169, "structure_is_from": "the Materials Project"}, {"formula": "Ca2Cu3P4", "space_group": "Ibam", "share_of_atoms": 0.113, "formation_energy_eV_per_atom": -0.733, "structure_is_from": "OQMD"}], "energy_above_that_mixture_meV_per_atom": -1}, "structure": {"cell": {"a": 3.976, "c": 7.422}, "sites": [["Ca", "1a", 0, 0, 0], ["Cu", "4i", 0, 0.5, 0.3221], ["P", "1b", 0, 0, 0.5], ["P", "2h", 0.5, 0.5, 0.1511]], "relaxed_in": "r²SCAN", "before_relaxation": {"source": "a calculated one from the Alexandria database", "space_group": "P4/mmm", "cell": {"a": 3.994, "c": 7.5}, "sites": [["Ca", "1a", 0, 0, 0], ["Cu", "4i", 0, 0.5, 0.3215], ["P", "1b", 0, 0, 0.5], ["P", "2h", 0.5, 0.5, 0.1501]]}}, "notes_on_the_results": {"notes": ["Through its 8 P, Ca shares faces with 4 Ca, edges with 4 Ca and 8 Cu, and corners with 16 Cu. Through its 4 P, Cu shares edges with 2 Ca and 5 Cu, and corners with 4 Ca and 10 Cu (Cu–P–Cu 108 to 180°).", "The relaxed crystal is itself among the listed phases, one from Alexandria.", "No lower state came from starting with parallel spins."]}, "run_times": {"relaxation_and_ground_state": ["The learned potential PET-MAD, first guess at the structure, which DFT may not use (8 atoms): 11 s on 4 vCPUs (AMD EPYC).", "r²SCAN single point, 5 runs (8 atoms): from 6 s (294 k-points, light settings) to 13 s (810 k-points) on 4 vCPUs (AMD EPYC), summing to 47 s.", "r²SCAN relaxation (8 atoms, 384 k-points, 4 steps): 16 s on 4 vCPUs (AMD EPYC).", "r²SCAN relaxation (8 atoms, 810 k-points, 4 steps): 9 s on 16 vCPUs (AMD EPYC).", "r²SCAN single point with band energies (8 atoms, 384 k-points, bands at 175 k-points): 16 s on 4 vCPUs (AMD EPYC).", "Together these used 8.4 vCPU-minutes."]}}